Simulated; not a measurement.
{"formula": "C17H13BrN4O2S", "space_group": "P-1", "property": "spin–orbit splittings at the band edges", "method": {"name": "r²SCAN with spin–orbit coupling", "program": "dft", "known_error": "In our tests on 11 semiconductors with no atom heavier than tellurium, r²SCAN's split-off energies were typically 5% under the measured ones (in Carrier and Wei, arXiv:cond-mat/0403409), while its gaps are usually too narrow, and its spin splittings have had only one test against measurement (Sakano et al., arXiv:1205.3005)."}, "notes": ["The bands, and so the gap, were made self-consistent with spin–orbit coupling, with no atom moved.", "The crystal has an inversion, which with time reversal keeps every level twofold, so no band's spins are split.", "Coordinates of k are in the reciprocal axes of the conventional cell.", "The remaining notes are on the crystal's structure and ground state.", "In a crystal of molecules, the gap in r²SCAN+rVV10 was typically 35 to 45% narrower than by G₀W₀ in our tests."], "structure": {"cell": {"a": 3.855, "b": 13.593, "c": 16.243, "alpha": 113.94, "beta": 93.94, "gamma": 93.99}, "sites": [["C", "2i", 0.0088, 0.0156, 0.3078], ["C", "2i", 0.0745, 0.802, 0.5919], ["C", "2i", 0.0854, 0.1814, 0.4805], ["C", "2i", 0.1141, 0.8859, 0.6787], ["C", "2i", 0.1713, 0, 0.38], ["C", "2i", 0.188, 0.3058, 0.0587], ["C", "2i", 0.203, 0.6954, 0.5707], ["C", "2i", 0.2103, 0.0834, 0.4664], ["C", "2i", 0.2402, 0.3356, 0.9878], ["C", "2i", 0.2703, 0.2046, 0.0499], ["C", "2i", 0.3663, 0.5233, 0.6914], ["C", "2i", 0.3744, 0.2662, 0.9097], ["C", "2i", 0.4052, 0.1337, 0.9735], ["C", "2i", 0.4198, 0.5637, 0.6191], ["C", "2i", 0.4294, 0.2957, 0.8346], ["C", "2i", 0.4584, 0.165, 0.9038], ["C", "2i", 0.4739, 0.3696, 0.7255], ["H", "2i", 0.0269, 0.0505, 0.759], ["H", "2i", 0.0805, 0.3593, 0.1185], ["H", "2i", 0.1067, 0.2456, 0.5479], ["H", "2i", 0.1728, 0.4144, 0.9939], ["H", "2i", 0.2546, 0.877, 0.7351], ["H", "2i", 0.2515, 0.7127, 0.7041], ["H", "2i", 0.2626, 0.9223, 0.368], ["H", "2i", 0.2875, 0.5035, 0.5549], ["H", "2i", 0.3341, 0.0725, 0.5235], ["H", "2i", 0.3016, 0.4323, 0.3899], ["H", "2i", 0.4072, 0.6119, 0.3886], ["H", "2i", 0.4328, 0.8885, 0.1559], ["H", "2i", 0.4695, 0.0552, 0.9678], ["O", "2i", 0.2296, 0.5725, 0.7601], ["O", "2i", 0.2287, 0.6313, 0.4914], ["N", "2i", 0.2866, 0.6662, 0.6391], ["N", "2i", 0.4175, 0.7267, 0.3011], ["N", "2i", 0.4431, 0.7679, 0.2386], ["N", "2i", 0.4852, 0.4248, 0.6715], ["S", "2i", 0.3282, 0.4177, 0.8318], ["Br", "2i", 0.1867, 0.1594, 0.1441]], "relaxed_in": "r²SCAN+rVV10", "starting_structure": "a measured one from the Crystallography Open Database"}, "values": {"r²SCAN_gap_without_the_coupling_eV": 2.78, "r²SCAN_gap_with_the_coupling_eV": 2.78, "valence_top_at": "Γ", "conduction_bottom_at": "zone-boundary point k = (0, 0, 0.5)", "valence_spin_splitting_meV": 0, "valence_spin_splitting_coefficient_α_eV_Å": 0, "conduction_spin_splitting_meV": 0, "conduction_spin_splitting_coefficient_α_eV_Å": 0}, "ground_state": {"method": "r²SCAN+rVV10", "program": "dft", "energy_above_hull_meV_per_atom": 257, "magnetic_order": "none"}, "notes_on_the_results": {"notes": ["Without the coupling, neither edge is a threefold level that lies clear of the other bands, so no split-off energy is given.", "The remaining notes are on the crystal's structure and ground state.", "Its volume ends 5% smaller than in the measured structure from which it began. The calculation leaves out thermal and zero-point expansion."]}, "run_times": {"this_property": ["r²SCAN single point, 2 runs (76 atoms): 28 s (20 k-points) and 60 s (60 k-points) on 16 vCPUs (Intel Xeon).", "r²SCAN single point with band energies, 2 runs (76 atoms, 20 k-points): 28 s (bands at 14 k-points) and 71 s (bands at 73 k-points) on 16 vCPUs (Intel Xeon).", "r²SCAN+SOC single point with band energies (76 atoms, 20 k-points, with a search for the band edges over many further k-points): 93 s on 16 vCPUs (Intel Xeon).", "Together these used 75 vCPU-minutes."]}}